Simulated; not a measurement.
{"formula": "CrMn3Ge", "space_group": "Cm", "property": "Bader charges", "method": {"name": "r²SCAN, with Bader's analysis of the density", "program": "our DFT code", "known_error": "In our tests on over 100 crystals, our DFT code's and VASP's mean charges of an element differed by 0.01 e in the median, and by about 0.3 e at most, in perchlorates, where our DFT code's match a calculation with all the electrons."}, "notes": ["Sites are numbered by element in the order of the structure's list, and are given only where an element's atoms differ by 0.05 e or more.", "A Bader charge is not an oxidation state: in a salt it's usually smaller, and in an alloy it also counts how the atoms share the space.", "Our own script averages the atoms' charges, and gives any maximum of the density on a bond between two like atoms of a non-metal or metalloid to those atoms.", "Electrons between the atoms, as in an electride, count as an atom's unless the density has a maximum there.", "The remaining notes are on the crystal's structure and ground state.", "r²SCAN puts the magnetic metals Cr, Fe and Co too low in energy beside many of their compounds, so one that has been made can seem unstable, most of all where that element is among its competing phases.", "r²SCAN can give a metal moments that are too large, or that the real one lacks, and can choose the wrong order.", "r²SCAN's large moments on Mn made several metals' volumes over 5% too large in our tests."], "caution": "The crystal's structure or ground state is in some doubt; see the notes after the results.", "values": {"mean_charges_e": {"Cr": 0.32, "Mn": 0.2, "Ge": -0.93}, "charges_of_unlike_sites_e": {"Mn1": 0.23, "Mn2": 0.2, "Mn3": 0.17}, "mean_basin_volumes_Å3": {"Cr": 13.0, "Mn": 13.3, "Ge": 18.5}}, "structure": {"cell": {"a": 8.773, "b": 3.929, "c": 5.832, "beta": 134.6}, "sites": [["Cr", "2a", 0, 0, 0], ["Mn", "2a", 0.1926, 0, 0.8031], ["Mn", "2a", 0.3991, 0, 0.6059], ["Mn", "2a", 0.598, 0, 0.3965], ["Ge", "2a", 0.799, 0, 0.2027]], "relaxed_in": "r²SCAN", "starting_structure": "a calculated one from the Alexandria database"}, "ground_state": {"method": "r²SCAN", "program": "our DFT code", "energy_above_hull_meV_per_atom": 56, "magnetic_order": "antiferromagnetic"}, "notes_on_the_results": {"notes": ["The remaining notes are on the crystal's structure and ground state.", "The crystal's relaxation moved far from the starting structure."]}, "run_times": {"this_property": ["Our DFT code, r²SCAN single point with Bader charges (10 atoms, 648 k-points, spin-polarised): 47 s on 16 vCPUs (AMD EPYC)."]}}